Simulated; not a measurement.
{"formula": "La2Pd4InSn3", "space_group": "P-4m2", "property": "electric field gradients and quadrupole couplings", "method": {"name": "r²SCAN", "program": "our DFT code", "known_error": "In our tests on 74 crystals, 83 quadrupole couplings of various elements lay typically 10% from the measured ones, and within 25% four times in five, though small ones can be far off."}, "notes": ["The gradients are for atoms at rest. Vzz is the tensor's principal value of largest size. A coupling is the size of eQVzz/h, for the isotope's tabulated quadrupole moment Q (Stone, IAEA, INDC(NDS)-0833, 2021). A site's number counts its element's sites in the structure's order.", "Spin–orbit coupling is left out, which can move the gradients at and beside In and Sn. In our tests it moved some heavy elements' by next to nothing, and Bi's in Bi₂Se₃ by over half."], "caution": "Some of these results are doubtful; see the notes after them.", "values": {"sites": {"La": {"Vzz_1e21_V_per_m2": 3.55, "asymmetry": 0.41, "isotope": "139La", "quadrupole_coupling_size_MHz": 17.7, "highest_NQR_line_MHz": 3.72}, "Pd1": {"Vzz_1e21_V_per_m2": 1.32, "asymmetry": 0.0, "isotope": "105Pd", "quadrupole_coupling_size_MHz": 21.1, "highest_NQR_line_MHz": 6.33}, "Pd2": {"Vzz_1e21_V_per_m2": 1.38, "asymmetry": 0.0, "isotope": "105Pd", "quadrupole_coupling_size_MHz": 22.0, "highest_NQR_line_MHz": 6.59}, "Pd3": {"Vzz_1e21_V_per_m2": 1.81, "asymmetry": 0.73, "isotope": "105Pd", "quadrupole_coupling_size_MHz": 28.9, "highest_NQR_line_MHz": 8.0}, "In": {"Vzz_1e21_V_per_m2": -5.98, "asymmetry": 0.0, "Vzz_axis": "along c", "isotope": "115In", "quadrupole_coupling_size_MHz": 112, "highest_NQR_line_MHz": 18.6}, "Sn1": {"Vzz_1e21_V_per_m2": -8.31, "asymmetry": 0.0}, "Sn2": {"Vzz_1e21_V_per_m2": 0.98, "asymmetry": 0.01}}}, "structure": {"cell": {"a": 4.604, "c": 10.723}, "sites": [["La", "2g", 0, 0.5, 0.2424], ["Pd", "1a", 0, 0, 0], ["Pd", "1b", 0.5, 0.5, 0], ["Pd", "2g", 0, 0.5, 0.6309], ["In", "1c", 0.5, 0.5, 0.5], ["Sn", "1d", 0, 0, 0.5], ["Sn", "2g", 0, 0.5, 0.8737]], "relaxed_in": "r²SCAN", "starting_structure": "a calculated one from the Alexandria database"}, "ground_state": {"method": "r²SCAN", "program": "our DFT code", "energy_above_hull_meV_per_atom": 0, "magnetic_order": "none"}, "notes_on_the_results": {"notes": ["By Löwdin's projections, In's p orbital along the axis of Vzz holds 0.84 electrons, and the two across it 0.69 each on average. These counts move charge from anions to cations, so they compare only between sites with like neighbours, and to about 0.03 electron. In our tests an imbalance of under 0.2 electron followed the gradient poorly.", "The gradient at Pd1, Pd2 and Pd3 is what is left of large parts that cancel. In our repeats of gradients over 0.3 × 10²¹ V/m² that passed our other checks, our DFT code's and VASP's sizes differed by over a quarter at 3 of 36 sites of Pd and 12 of 55 of Pt.", "At La, Pd1, Pd2, Pd3, Sn1 and Sn2, a coarser mesh of k-points may change the gradient by up to a quarter, or by 0.04 × 10²¹ V/m² where it is small."]}, "run_times": {"this_property": ["Our DFT code, r²SCAN single point with electric field gradients (10 atoms, 1,690 k-points): 34 s on 16 vCPUs (AMD EPYC).", "Our DFT code, r²SCAN single point with electric field gradients (10 atoms, 784 k-points): 57 s on 4 vCPUs (AMD EPYC).", "Our DFT code, r²SCAN single point (10 atoms, 384 k-points): 48 s on 4 vCPUs (AMD EPYC).", "Together these used 16 vCPU-minutes."]}}